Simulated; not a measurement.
{"fragment": "HCOOH", "formula": "CH2O2", "face": "Ni(111)", "about": "Part of a network of reactions for the thermal atomic layer deposition of Ni on itself. The slab was cut from the crystal at rev-vdW-DF2's lattice (a = 3.497 Å), and is 6.1 Å thick, with its lowest 50% of atoms held. It's a magnet in rev-vdW-DF2, with up to 0.7 μB on an atom, and the learned potentials that proposed its structures take no spin. In rev-vdW-DF2's tests of this slab with Cl, CO and an adatom, a finer k-mesh than the energies' moved an energy of adsorption by up to 0.01 eV (0.8%), a wider cell (where the site was the same) by 0.007 eV (0.4%), and more held layers by 0.01 eV (0.6%), where the percentages are of those energies' mean size. r²SCAN+rVV10 makes the clean slab a stronger magnet than rev-vdW-DF2 does (0.81 μB an atom against 0.65), and can stand apart on it: counted from CH₄ and H₂, it puts a C atom 0.48 eV higher, against at most 0.13 on the pure metals without spin.", "method": "Plane-wave PAW DFT. rev-vdW-DF2 made the structures and vibrations, from starts that learned potentials proposed, and r²SCAN+rVV10, optB88-vdW and RPBE are single points on those structures. optB88-vdW is close kin to rev-vdW-DF2, so their agreement shows little, and RPBE has no dispersion, so it binds large fragments too weakly. A star marks what is adsorbed. Each fragment is alone in its cell on a clean face, where a film that grows is crowded and rough. Energies are electronic, with no zero-point energy unless they say so. The slab is Ni64, with its lowest 32 atoms held, in a cell of 0.85 nm² by 22.5 Å, with a dipole correction. Its k-mesh is 2×2 shifted for structures and 3×3 shifted for energies, which are extrapolated from a Gaussian smearing of 0.2 eV. Each energy had a search for lower electronic states. rev-vdW-DF2's also tested for a magnet, and the other methods have spin only where it found one. Free molecules and solids were relaxed in rev-vdW-DF2 too, in cells and meshes of their own, and each method has one cutoff for them and the slab. Atoms count as bonded within 1.22 times the sum of their covalent radii plus 0.1 Å, and hollows of different stacking aren't told apart. Wavenumbers are with the slab held still, so by the reduced mass the stretch of a bond to one of its atoms is too low, by up to about half where that atom is much the lighter.", "search": "The learned potential PET-MAD relaxed 112 starts, which were made by docking it at random sites. It then tried 64 changes to the lowest. Another learned potential relaxed 144 more starts. DFT relaxed 5 of the proposed structures.", "known_errors": ["Against 9 binding energies of H, O and small molecules on Ru, Rh and Ir, derived from measurements, the mean absolute error was 0.33 eV (29% of the mean size) in rev-vdW-DF2, 0.49 (43%) in r²SCAN+rVV10, 0.33 (29%) in optB88-vdW and 0.29 (25%) in RPBE. In rev-vdW-DF2, all of them were too strong. RPBE's error is mostly that of NH₃ and two alkanes, which it binds too weakly or not at all. In rev-vdW-DF2, 7 differences between them of over 0.2 eV (0.61 on average) were 25% off, and 100% had the right sign. So rev-vdW-DF2 missed our pass mark (0.2 eV and 25%, with differences under 50% off and 85% right in sign). Trends between faces are barely tested. No measured case had a halogen, a precursor or a large ligand, or was on Mo or a compound.", "A random 75 early fragments were searched again, about three times as hard and from another seed. In rev-vdW-DF2 that found a state over 0.1 eV lower (3% of a mean formation energy) in 6 of them, by at most 0.8 eV. The larger ones among them had had about 50 to 65 starts on PET-MAD, where later ones have 112."], "first_starts_that_became_something_else_on_PET-MAD": {"COOH* + H*": 12}, "adsorption_energy_eV": {"reaction": "HCOOH(g) → HCOOH*", "rev-vdW-DF2": -0.67, "r²SCAN+rVV10": -0.84, "optB88-vdW": -0.71, "RPBE": -0.05, "range": "0.79 eV, 139% of their mean size (0.17 eV without RPBE)", "signs": "agree"}, "formation_energy_eV": {"reaction": "2 H2O(g) + CH4(g) → HCOOH* + 3 H2(g)", "rev-vdW-DF2": 1.3, "r²SCAN+rVV10": 1.41, "optB88-vdW": 1.19, "RPBE": 2.08, "range": "0.89 eV, 60% of their mean size (0.22 eV without RPBE)", "signs": "agree"}, "desorption": {"about": "Whole, by detailed balance with an ideal gas, assuming that every collision sticks with no barrier, on 15 sites a nm². It may react sooner. The adsorbate's atoms vibrate harmonically on a rigid slab, with imaginary modes and those under 50 cm⁻¹ raised to that, which understates the entropy of what is loosely bound.", "°C": [200, 300, 400], "rev-vdW-DF2_zero_point_change_on_adsorbing_eV": 0.01, "free_energy_of_adsorption_at_10_Pa_eV": {"rev-vdW-DF2": [0.53, 0.77, 1.01], "r²SCAN+rVV10": [0.35, 0.59, 0.83], "optB88-vdW": [0.48, 0.72, 0.96]}, "log10_rate_constant_per_s": {"rev-vdW-DF2": [9.7, 10.8, 11.5], "r²SCAN+rVV10": [7.8, 9.3, 10.2], "optB88-vdW": [9.2, 10.4, 11.2], "range": [1.9, 1.5, 1.3]}, "unbound_at_this_structure_or_too_weakly_bound_for_a_rate_in": ["RPBE"]}, "in_rev-vdW-DF2": {"bonded": "O to 1 Ni", "bonds_to_the_slab_Å": {"O1–Ni(s)": [2.0]}, "own_bonds_Å": {"O1–C2": 1.24, "C2–H3": 1.1, "C2–O4": 1.31, "O4–H5": 1.02}, "bader_charge_e": -0.05, "bader_charges_e": {"O1": -1.14, "C2": 1.57, "H3": 0.1, "O4": -1.1, "H5": 0.52}, "work_function_eV": {"clean": 5.33, "with_it": 4.57}, "d_band_centre_of_the_bonded_atoms_when_clean_eV": -1.46, "moment_of_the_cell_μB": {"clean": 41.45, "with_it": 41.26}, "largest_move_of_a_slab_atom_Å": 0.17, "wavenumbers_cm-1": "50 63 85 143 246 253 652 706 974 1147 1290 1354 1608 2806 3001", "poses_and_their_eV_above_it_on_the_structures_mesh": [["O to 1 Ni", 0.0], ["O to 1 Ni", 0.25], ["O to 2 Ni; C to 1 Ni", 0.32], ["O to 2 Ni; C to 1 Ni; O to 1 Ni", 0.36]], "structure_Å": "O1 0.00 0.00 2.15; C2 -0.71 0.43 3.06; H3 -0.42 0.27 4.11; O4 -1.84 1.08 2.95; H5 -2.08 1.21 1.97; Ni(s) -0.21 0.10 0.17"}, "run_times": ["a search for a fragment's poses with the learned potential PET-MAD (69 atoms): 486 s on 16 vCPUs (AMD EPYC).", "relaxations with a learned potential, and not DFT (69 atoms): 20 s on one shared H100.", "rev-vdW-DF2 relaxation of a slab, 6 runs (64 to 69 atoms): 78 to 282 s each on 16 vCPUs (AMD EPYC, Intel Xeon).", "rev-vdW-DF2 single point on a slab, with a search for lower electronic states, 3 runs (64 to 69 atoms): 145 to 181 s each on 16 vCPUs (AMD EPYC, Intel Xeon).", "r²SCAN+rVV10 single point on a slab, with a search for lower electronic states, 2 runs (64 to 69 atoms): 504 to 550 s each on 16 vCPUs (AMD EPYC, Intel Xeon).", "optB88-vdW single point on a slab, with a search for lower electronic states, 2 runs (64 to 69 atoms): 158 to 1,029 s each on 16 vCPUs (AMD EPYC, Intel Xeon).", "RPBE single point on a slab, with a search for lower electronic states, 2 runs (64 to 69 atoms): 316 to 347 s each on 16 vCPUs (Intel Xeon).", "rev-vdW-DF2 force constants of an adsorbate by finite differences in the DFT code (69 atoms): 1,899 s on 16 vCPUs (Intel Xeon)."]}